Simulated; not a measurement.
{"formula": "TaRu3Ga2", "space_group": "P4/mmm", "property": "Bader charges", "method": {"name": "r²SCAN, with Bader's analysis of the density", "program": "our DFT code", "known_error": "In our tests on over 100 crystals, our DFT code's and VASP's mean charges of an element differed by 0.01 e in the median, and by about 0.3 e at most, in perchlorates, where our DFT code's match a calculation with all the electrons."}, "notes": ["Sites are numbered by element in the order of the structure's list, and are given only where an element's atoms differ by 0.05 e or more.", "A Bader charge is not an oxidation state: in a salt it's usually smaller, and in an alloy it also counts how the atoms share the space.", "Our own script averages the atoms' charges, and gives any maximum of the density on a bond between two like atoms of a non-metal or metalloid to those atoms.", "Electrons between the atoms, as in an electride, count as an atom's unless the density has a maximum there.", "The values leave out spin–orbit coupling."], "structure": {"cell": {"a": 3.092, "c": 8.967}, "sites": [["Ta", "1a", 0, 0, 0], ["Ru", "1d", 0.5, 0.5, 0.5], ["Ru", "2h", 0.5, 0.5, 0.1704], ["Ga", "2g", 0, 0, 0.3421]], "relaxed_in": "r²SCAN", "starting_structure": "a calculated one from the Alexandria database"}, "values": {"mean_charges_e": {"Ta": 1.42, "Ru": -0.8, "Ga": 0.49}, "charges_of_unlike_sites_e": {"Ru1": -0.62, "Ru2": -0.89}, "mean_basin_volumes_Å3": {"Ta": 12.2, "Ru": 16.9, "Ga": 11.4}}, "ground_state": {"method": "r²SCAN", "program": "our DFT code", "energy_above_hull_meV_per_atom": 66, "magnetic_order": "none"}, "run_times": {"this_property": ["Our DFT code, r²SCAN single point with Bader charges (6 atoms, 968 k-points): 20 s on 4 vCPUs (AMD EPYC)."]}}